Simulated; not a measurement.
{"series": "5.73 guests per nm² at the asymmetric 33.6° boundary (-2 -13 5)/(-3 -3 2) (Σ33) of Mo (bcc)", "what_changes": "the guest", "about": "These values are gathered from the members' own records, and the series may have further members that aren't given here. A pair of members is compared in the methods that have both. The methods disagree on it if two put it in opposite orders, each by more than any stated margin, and it's otherwise too close to tell if one is within that margin. Signs are counted likewise. A percentage is null where the mean size is within the margin. Agreement between methods doesn't show that they're right.", "quantities": [{"quantity": "the added specific resistance at 300 K, in fΩ m²", "methods_and_checks": ["Plane-wave DFT, of one flat boundary in a small repeat, which r²SCAN relaxed from learned potentials' proposals. Clean, it has about 0.84 fΩ m² in r²SCAN. A resistance is from the Landauer transmission, and leaves out the perfect crystals' ballistic one. We found no usable measurement of what a known amount of an impurity adds to a boundary's resistance. On elemental metals' clean boundaries this method missed its lab check, as in earlier studies, since real polycrystals resisted up to several times as much. These energies haven't been compared with measurements."], "members": [{"member": "C", "note": "Fewer than two of the independent searches ended on a form that r²SCAN puts within 0.03 J/m² of this one, so a lower one may well exist.", "r²SCAN": 0.219, "PBEsol": 0.189, "LAK": 0.243}, {"member": "O", "note": "Fewer than two of the independent searches ended on a form that r²SCAN puts within 0.03 J/m² of this one, so a lower one may well exist.", "r²SCAN": 0.302, "PBEsol": 0.278, "LAK": 0.322}], "agreement": {"margin": 0.01, "all methods": {"on_each_member's_sign": {"agree": 2, "disagree": 0}, "on_each_pair's_order": {"agree": 1, "disagree": 0}}, "PBEsol against r²SCAN": {"on_each_member's_sign": {"agree": 2, "disagree": 0}, "on_each_pair's_order": {"agree": 1, "disagree": 0}, "mean_difference": -0.027, "mean_absolute_difference_as_percent_of_the_mean_size": 10.4, "mean_absolute_difference_in_changes_between_members_as_percent_of_their_mean_size": 7.2}, "LAK against r²SCAN": {"on_each_member's_sign": {"agree": 2, "disagree": 0}, "on_each_pair's_order": {"agree": 1, "disagree": 0}, "mean_difference": 0.022, "mean_absolute_difference_as_percent_of_the_mean_size": 8.4, "mean_absolute_difference_in_changes_between_members_as_percent_of_their_mean_size": 4.8}}}, {"quantity": "the segregation energy from the bulk, in eV for each guest, which favours the boundary if negative", "methods_and_checks": ["Plane-wave DFT, of one flat boundary in a small repeat, which r²SCAN relaxed from learned potentials' proposals. Clean, it has about 0.84 fΩ m² in r²SCAN. A resistance is from the Landauer transmission, and leaves out the perfect crystals' ballistic one. We found no usable measurement of what a known amount of an impurity adds to a boundary's resistance. On elemental metals' clean boundaries this method missed its lab check, as in earlier studies, since real polycrystals resisted up to several times as much. These energies haven't been compared with measurements."], "members": [{"member": "C", "note": "Fewer than two of the independent searches ended on a form that r²SCAN puts within 0.03 J/m² of this one, so a lower one may well exist.", "r²SCAN": -2.24, "PBEsol": -2.24, "RPBE": -2.04}, {"member": "O", "note": "Fewer than two of the independent searches ended on a form that r²SCAN puts within 0.03 J/m² of this one, so a lower one may well exist.", "r²SCAN": -2.78, "PBEsol": -2.71, "RPBE": -2.66}], "agreement": {"margin": 0.1, "all methods": {"on_each_member's_sign": {"agree": 2, "disagree": 0}, "on_each_pair's_order": {"agree": 1, "disagree": 0}}, "PBEsol against r²SCAN": {"on_each_member's_sign": {"agree": 2, "disagree": 0}, "on_each_pair's_order": {"agree": 1, "disagree": 0}, "mean_difference": 0.035, "mean_absolute_difference_as_percent_of_the_mean_size": 1.4, "mean_absolute_difference_in_changes_between_members_as_percent_of_their_mean_size": 13.0}, "RPBE against r²SCAN": {"on_each_member's_sign": {"agree": 2, "disagree": 0}, "on_each_pair's_order": {"agree": 1, "disagree": 0}, "mean_difference": 0.16, "mean_absolute_difference_as_percent_of_the_mean_size": 6.4, "mean_absolute_difference_in_changes_between_members_as_percent_of_their_mean_size": 14.8}}}]}